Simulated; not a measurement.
{"fragment": "CH3NH", "formula": "CH4N", "face": "Mo(110)", "about": "Part of a network of reactions for the thermal atomic layer deposition of Mo on itself. The slab was cut from the crystal at rev-vdW-DF2's lattice (a = 3.149 Å), and is 6.7 Å thick, with its lowest 50% of atoms held. In rev-vdW-DF2's tests of this slab with Cl, CO and an adatom, a finer k-mesh than the energies' moved an energy of adsorption by up to 0.03 eV (1.5%), a wider cell (where the site was the same) by 0.02 eV (0.8%), and more held layers by 0.02 eV (0.9%), where the percentages are of those energies' mean size. ", "method": "Plane-wave PAW DFT. rev-vdW-DF2 made the structures and vibrations, from starts that learned potentials proposed, and r²SCAN+rVV10, optB88-vdW and RPBE are single points on those structures. optB88-vdW is close kin to rev-vdW-DF2, so their agreement shows little, and RPBE has no dispersion, so it binds large fragments too weakly. A star marks what is adsorbed. Each fragment is alone in its cell on a clean face, where a film that grows is crowded and rough. Energies are electronic, with no zero-point energy unless they say so. The slab is Mo64, with its lowest 32 atoms held, in a cell of 1.12 nm² by 22.5 Å, with a dipole correction. Its k-mesh is 2×2 shifted for structures and 3×3 for energies, which are extrapolated from a Gaussian smearing of 0.2 eV. Each energy had a search for lower electronic states. rev-vdW-DF2's also tested for a magnet, and the other methods have spin only where it found one. Free molecules and solids were relaxed in rev-vdW-DF2 too, in cells and meshes of their own, and each method has one cutoff for them and the slab. Atoms count as bonded within 1.22 times the sum of their covalent radii plus 0.1 Å, and hollows of different stacking aren't told apart. Wavenumbers are with the slab held still, so by the reduced mass the stretch of a bond to one of its atoms is too low, by up to about half where that atom is much the lighter.", "search": "The learned potential PET-MAD relaxed 40 starts, which were made by docking it at random sites. It then tried 16 changes to the lowest. Another learned potential relaxed 96 more starts. DFT relaxed 5 of the proposed structures.", "known_errors": ["Against 9 binding energies of H, O and small molecules on Ru, Rh and Ir, derived from measurements, the mean absolute error was 0.33 eV (29% of the mean size) in rev-vdW-DF2, 0.49 (43%) in r²SCAN+rVV10, 0.33 (29%) in optB88-vdW and 0.29 (25%) in RPBE. In rev-vdW-DF2, all of them were too strong. RPBE's error is mostly that of NH₃ and two alkanes, which it binds too weakly or not at all. In rev-vdW-DF2, 7 differences between them of over 0.2 eV (0.61 on average) were 25% off, and 100% had the right sign. So rev-vdW-DF2 missed our pass mark (0.2 eV and 25%, with differences under 50% off and 85% right in sign). Trends between faces are barely tested. No measured case had a halogen, a precursor or a large ligand, or was on Mo or a compound.", "A random 75 early fragments were searched again, about three times as hard and from another seed. In rev-vdW-DF2 that found a state over 0.1 eV lower (3% of a mean formation energy) in 6 of them, by at most 0.8 eV. The larger ones among them had had about 50 to 65 starts on PET-MAD, where later ones have 112."], "first_starts_that_became_something_else_on_PET-MAD": {"CHNH* + 2 H*": 1, "CNH* + 3 H*": 1}, "formation_energy_eV": {"reaction": "CH4(g) + NH3(g) → CH3NH* + 1.5 H2(g)", "rev-vdW-DF2": -0.35, "r²SCAN+rVV10": -0.31, "optB88-vdW": -0.39, "RPBE": 0.49, "range": "0.88 eV, 229% of their mean size (0.08 eV without RPBE)", "signs": "differ, but only by RPBE's"}, "in_rev-vdW-DF2": {"bonded": "N to 2 Mo", "bonds_to_the_slab_Å": {"N5–Mo(s)": [2.17, 2.19]}, "own_bonds_Å": {"C1–H2": 1.11, "C1–H3": 1.1, "C1–H4": 1.1, "C1–N5": 1.48, "N5–H6": 1.03}, "bader_charge_e": -0.5, "bader_charges_e": {"C1": 0.31, "H2": -0.03, "H3": 0.01, "H4": 0.02, "N5": -1.15, "H6": 0.34}, "work_function_eV": {"clean": 4.84, "with_it": 4.39}, "d_band_centre_of_the_bonded_atoms_when_clean_eV": -0.21, "largest_move_of_a_slab_atom_Å": 0.11, "wavenumbers_cm-1": "84 130 165 257 321 417 688 991 1021 1077 1305 1374 1398 1438 2822 2931 2975 3314", "poses_and_their_eV_above_it_on_the_structures_mesh": [["N to 2 Mo", 0.0], ["N to 3 Mo; H to 1 Mo", 0.38]], "structure_Å": "C1 0.00 0.00 2.81; H2 -0.01 1.01 2.35; H3 -0.90 -0.05 3.44; H4 0.90 -0.07 3.45; N5 0.00 -1.05 1.78; H6 0.05 -1.96 2.26; Mo(s) 1.35 -1.13 0.09; Mo(s) -1.39 -1.04 0.10"}, "run_times": ["a search for a fragment's poses with the learned potential PET-MAD (70 atoms): 125 s on 16 vCPUs (AMD EPYC).", "relaxations with a learned potential, and not DFT (70 atoms): 11 s on one shared H100.", "rev-vdW-DF2 relaxation of a slab, 6 runs (64 to 70 atoms): 29 to 184 s each on 16 vCPUs (AMD EPYC).", "rev-vdW-DF2 single point on a slab, with a search for lower electronic states, 3 runs (64 to 70 atoms): 19 to 242 s each on 16 vCPUs (AMD EPYC).", "r²SCAN+rVV10 single point on a slab, with a search for lower electronic states, 2 runs (64 to 70 atoms): 113 to 123 s each on 16 vCPUs (AMD EPYC).", "optB88-vdW single point on a slab, with a search for lower electronic states, 2 runs (64 to 70 atoms): 37 to 42 s each on 16 vCPUs (AMD EPYC).", "RPBE single point on a slab, with a search for lower electronic states, 2 runs (64 to 70 atoms): 32 to 43 s each on 16 vCPUs (AMD EPYC).", "rev-vdW-DF2 force constants of an adsorbate by finite differences in the DFT code (70 atoms): 479 s on 16 vCPUs (AMD EPYC)."]}